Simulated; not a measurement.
{"formula": "C3H10I3NO3Pb", "space_group": "C2", "property": "relaxed structure and formation energy", "method": {"name": "r²SCAN+rVV10", "program": "our DFT code", "known_error": "On molecular and organic crystals with hydrogen in our tests, none with a Hubbard U, it put 14 formation energies 0.1 eV per atom below their measured enthalpies, and made volumes 5% too small, on average. Its competing phases and elements may have used one too. Put on one zero, their energies agreed within 0.13 meV per atom in nine of ten, but about one magnetic run in fifty ended in another state."}, "notes": ["The values with spin–orbit coupling rest on a further run, with no atom moved. All the others leave it out. In our tests on six compounds, our DFT code and VASP differed by 0.01 eV per atom on average in the coupling's effect on the formation energy.", "The hull is built from a list of measured and predicted phases of these elements, in the same method. Most of those were relaxed by a learned potential and then loosely by DFT, which in a few left the potential's cell as it was.", "Without spin–orbit coupling, which lowers free atoms of Tl, Pb, Bi and Po, the cohesive energy is too high.", "The formation energy leaves out zero-point energy, which matters with so much hydrogen, and in our tests those of compounds rich in N–H bonds lay 0.06 to 0.19 eV per atom below their measured enthalpies.", "An organic compound can lie far above the hull and still keep, since its bonds change only over high barriers.", "The groups are judged by their atoms' distances, and leave out bonds to metals.", "A label such as H1 counts that element's sites, in the structure's order.", "The formation energy is relative to N₂ molecules, H₂ molecules, fcc Pb, graphite, O₂ molecules and solid I₂.", "Our list of phases has no other structure of this formula, so none was compared.", "The gap in r²SCAN+rVV10 is typically 20 to 30% too narrow, by our tests.", "With spin–orbit coupling a gap in r²SCAN+rVV10 is usually too narrow, so it needn't be nearer the real one than the gap without."], "structure": {"cell": {"a": 22.122, "b": 6.464, "c": 8.934, "beta": 93.22}, "sites": [["N", "4c", 0.1609, -0.0053, 0.0707], ["H", "4c", 0.1063, 0.9527, 0.7261], ["H", "4c", 0.1235, 0.905, 0.086], ["H", "4c", 0.14, 0.1467, 0.6778], ["H", "4c", 0.147, 0.1217, 0.0086], ["H", "4c", 0.1551, 0.134, 0.2813], ["H", "4c", 0.1781, 0.7607, 0.3227], ["H", "4c", 0.1909, 0.9101, 0.0088], ["H", "4c", 0.2017, 0.8848, 0.7072], ["H", "4c", 0.2361, 0.9154, 0.4092], ["H", "4c", 0.2519, 0.2904, 0.7636], ["Pb", "4c", 0.0048, 0.4667, 0.2578], ["C", "4c", 0.1896, 0.0576, 0.2178], ["C", "4c", 0.2147, 0.8686, 0.3018], ["C", "4c", 0.239, 0.212, 0.1889], ["O", "4c", 0.1454, 0.0215, 0.7381], ["O", "4c", 0.2382, 0.7957, 0.6874], ["O", "4c", 0.245, 0.7459, 0.9374], ["I", "4c", 0.0146, 0.9663, 0.2548], ["I", "4c", 0.1014, 0.4905, 1.0033], ["I", "4c", 0.1079, 0.4728, 0.5259]], "relaxed_in": "r²SCAN+rVV10", "before_relaxation": {"source": "a measured one from the Crystallography Open Database", "space_group": "C2", "cell": {"a": 22.643, "b": 6.453, "c": 9.019, "beta": 92.11}, "sites": [["N", "4c", 0.1606, 0, 0.073], ["H", "4c", 0.1115, 0.9732, 0.7487], ["H", "4c", 0.1273, 0.9321, 0.0892], ["H", "4c", 0.1439, 0.1105, 0.6734], ["H", "4c", 0.1525, 0.1139, 0.0203], ["H", "4c", 0.1601, 0.1296, 0.2774], ["H", "4c", 0.1849, 0.7605, 0.2864], ["H", "4c", 0.1848, 0.9193, 0.0233], ["H", "4c", 0.2124, 0.8639, 0.6887], ["H", "4c", 0.213, 0.9068, 0.4086], ["H", "4c", 0.2498, 0.3378, 0.7261], ["Pb", "4c", 0.0051, 0.4725, 0.257], ["C", "4c", 0.1898, 0.06, 0.219], ["C", "4c", 0.2114, 0.875, 0.305], ["C", "4c", 0.2387, 0.212, 0.194], ["O", "4c", 0.1474, 0.006, 0.731], ["O", "4c", 0.2399, 0.782, 0.686], ["O", "4c", 0.2464, 0.754, 0.93], ["I", "4c", 0.0143, 0.9724, 0.2516], ["I", "4c", 0.0994, 0.4918, 0.9986], ["I", "4c", 0.1032, 0.4717, 0.5204]]}}, "values": {"formation_energy_eV_per_atom": -0.627, "energy_above_hull_meV_per_atom": 78, "cohesive_energy_eV_per_atom": 3.83, "band_gap_eV": 2.5, "gap_is_direct": false, "least_direct_gap_eV": 2.56, "density_g_per_cm3": 3.62, "volume_Å3_per_atom": 15.18, "magnetic_order": "none", "formation_energy_with_spin_orbit_eV_per_atom": -0.613, "band_gap_with_spin_orbit_eV": 1.95, "least_direct_gap_with_spin_orbit_eV": 2.01, "covalent_groups_of_non_metals_per_formula_unit": {"C3H8NO2": 1, "H2O": 1}, "dimensions_of_bonding": 2, "is_polar": true, "nearest_neighbours_Å": {"H–O": 0.97, "N–H": 1.03, "H–C": 1.09, "C–O": 1.22, "H–I": 2.58, "Pb–I": 3.21}, "neighbours": {"N": "3 H (2 at 1.03 and 1 at 1.04 Å) and 1 C at 1.48 Å", "H1 and H3": "1 O at 0.97 to 0.98 Å, facing 1 I at 2.58 to 2.69 Å (O–H···I 149 to 171°)", "H2": "1 N at 1.03 Å, facing 1 I at 2.81 Å (N–H···I 129°)", "H4": "1 N at 1.03 Å, facing 1 I at 2.59 Å (N–H···I 148°)", "H5, H6, H9 and H10": "1 C at 1.09 Å", "H7": "1 N at 1.04 Å, facing 1 O at 1.75 Å (N–H···O 169°)", "H8": "1 O at 1.02 Å, facing 1 O at 1.56 Å (O–H···O 180°)", "Pb": "6 I (2 at 3.21, 1 at 3.22 and 3 at 3.24 Å) [PbI₆ octahedron, angles 83 to 95°]", "C1": "1 H at 1.09 Å, 1 N at 1.48 Å and 2 C at 1.51 and 1.52 Å", "C2": "3 H at 1.09 Å and 1 C at 1.52 Å", "C3": "2 O at 1.22 and 1.31 Å (126° apart) and 1 C at 1.51 Å", "O1": "2 H at 0.97 and 0.98 Å (104° apart)", "O2": "1 H at 1.02 Å and 1 C at 1.31 Å", "O3": "1 C at 1.22 Å", "I1, I2 and I3": "1 H at 2.58 to 2.69 Å (bonded to another atom) and 2 Pb at 3.21 to 3.24 Å (Pb–I–Pb 85 to 172°)"}, "lowest_mixture_of_other_formulas": [{"formula": "H2O", "space_group": "R-3", "share_of_atoms": 0.429, "formation_energy_eV_per_atom": -1.067, "structure_is_from": "the Materials Project"}, {"formula": "NH4I", "space_group": "P4/nmm", "share_of_atoms": 0.286, "formation_energy_eV_per_atom": -0.499, "structure_is_from": "the Materials Project"}, {"formula": "PbI2", "space_group": "P6_3mc", "share_of_atoms": 0.143, "formation_energy_eV_per_atom": -0.732, "structure_is_from": "the Materials Project"}, {"formula": "C", "share_of_atoms": 0.143}], "energy_above_that_mixture_meV_per_atom": 78}, "measured": ["Measured at an unlisted temperature: a = 22.643 Å, b = 6.453 Å, c = 9.019 Å and β = 92.11° (Sirenko et al., New Journal of Chemistry, 2021; COD 7060732). The relaxed volume is 3.1% smaller. In the measured cell, the relaxed fractional coordinates put every atom but H within 0.13 Å of its measured place, and every H within 0.53 Å. A measured place of H is often rough, above all where it was found with X-rays, which hardly see H and put it too near the atom that it is bonded to. One C atom's 2 nearest O in the measured crystal lie at a mean of 1.23 Å, and in the relaxed one the same atoms lie at a mean of 1.26 Å. Either the calculation or the measurement may be at fault, since published coordinates are often much less sure than the cell.", "Measured: volume 15.68 Å³/atom (293 K, diffraction)."], "notes_on_the_results": {"notes": ["DFT reaches this structure both by itself and after a learned potential has taken the relaxation's first steps. No distortion of lower symmetry was looked for, except any that an order of spins or orbitals brings, so the crystal may be unstable against one.", "Through its 6 I, Pb shares edges with 2 Pb, and corners with 2 Pb (Pb–I–Pb 172°). That count leaves out N, C and O.", "The strongest bonds, judged by their lengths, form layers and separate C₃H₈O₂N and H₂O groups, and the shortest contact between those is H–O at 1.56 Å. Between atoms other than H it is O–O at 2.58 Å.", "The relaxed crystal is itself among the listed phases, and the Materials Project or the COD lists a sample in its space group.", "No moments survive from a start with parallel spins.", "The band gap is indirect, from a point near k = (0.08, 0.5, −0.36) to the zone-boundary point k = (0.5, 0.5, 0). At their nearest, the two edges' k-points lie 0.29 Å⁻¹ apart. The least direct gap lies at a point near k = (0.14, 0.5, −0.3). Here k is in the reciprocal axes of the conventional cell."]}, "run_times": {"relaxation_and_ground_state": ["The learned potential PET-MAD, first guess at the structure, which DFT may not use (42 atoms): 34 s on 4 vCPUs (AMD EPYC).", "Our DFT code, r²SCAN+rVV10 single point, 3 runs (42 atoms): from 13 s (15 k-points) to 34 s (16 k-points, spin-polarised) on 16 vCPUs (AMD EPYC), summing to 68 s.", "Our DFT code, r²SCAN+rVV10 relaxation, 3 runs (42 atoms): from 31 s (15 k-points, 11 steps) to 68 s (72 k-points, 6 steps) on 16 vCPUs (AMD EPYC), summing to 2.5 min.", "Our DFT code, r²SCAN+rVV10 single point with band energies, 3 runs (42 atoms, 16 k-points): from 18 s (bands at 17 k-points) to 38 s (bands at 58 k-points) on 16 vCPUs (AMD EPYC), summing to 89 s.", "Our DFT code, r²SCAN+rVV10+SOC single point with band energies, 2 runs (42 atoms, 15 k-points): 39 s (bands at 12 k-points) and 59 s (with a search for the band edges over many further k-points) on 16 vCPUs (AMD EPYC).", "Together these used 1.8 vCPU-hours."]}}